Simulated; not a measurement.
{"formula": "NaF", "space_group": "Fm-3m", "property": "sound speeds, the Debye temperature, and rough estimates of the thermal conductivity", "method": {"name": "Christoffel's equation for sound, starting from the crystal as relaxed in BEEF-vdW", "program": "VASP 6.6.1", "run_in": "BEEF-vdW", "by_quantity": ["Debye temperature, longitudinal speed of sound, transverse speed of sound: BEEF-vdW, from the elastic constants"], "in_general": "The elastic constants, from strained cells in the ground state's own method, give the speeds and the Debye temperature. Cahill's model gives the conductivity of a glass, and Slack's formula a rough one for the crystal, with no scattering calculated and the anharmonicity guessed from Poisson's ratio. In our test on 51 measured crystals, with r²SCAN's elastic constants, Slack's was typically off by a factor of 2.6, either way. The ground state's own program gives the stresses. Our own scripts fit the elastic constants to them, and apply the published formulas."}, "structure": {"cell": {"a": 4.731}, "sites": [["Na", "4a", 0, 0, 0], ["F", "4b", 0.5, 0.5, 0.5]], "relaxed_in": "BEEF-vdW", "starting_structure": "a measured one from the Crystallography Open Database"}, "values": {"longitudinal_sound_speed_of_a_polycrystal_in_km/s": 5.72, "shear_sound_speed_of_a_polycrystal_in_km/s": 3.47, "Debye_mean_of_the_sound_speeds_in_km/s": 3.83, "highest_sound_speed_in_any_direction_in_km/s": 5.84, "lowest_sound_speed_in_any_direction_in_km/s": 3.38, "acoustic_impedance_of_a_polycrystal_in_MRayl": 15.1, "Debye_temperature_from_the_elastic_constants_in_K": 482, "least_lattice_thermal_conductivity_at_300_K_by_Cahill's_model_in_W/(m_K)": 1.09, "lattice_thermal_conductivity_at_300_K_by_Slack's_formula_in_W/(m_K)": 21.9}, "notes_on_the_results": {"notes": ["Sound, from the elastic constants by VASP's BEEF-vdW: in a polycrystal 5.72 km/s lengthwise and 3.47 in shear, from a bulk modulus of 44.0 GPa, a shear modulus of 31.7 GPa and a density of 2.63 g/cm³. Its acoustic impedance is 15.1 MRayl.", "The three waves' speeds in km/s are 5.84, 3.38 and 3.38 along a. Over all directions they range from 3.38 to 5.84.", "Debye temperature: 482 K, from a mean speed of 3.83 km/s, which is over the single crystal's directions and weights the slowest waves most.", "Cahill's model gives 1.09 W/(m K) at 300 K for the conductivity that its lattice would have as a glass, which is roughly the least that it could have.", "Slack's formula gives 22 W/(m K) at 300 K, for 2 atoms in the primitive cell and a Grüneisen parameter of 1.32, which is only guessed from Poisson's ratio, 0.21. No scattering of phonons was calculated."]}, "run_times": {"this_calculation": ["The learned potential PET-OMat, finite-difference Hessian to precondition DFT's relaxation, 2 runs (2 atoms): 1 s each on 4 vCPUs (AMD EPYC).", "VASP, BEEF-vdW relaxation in a fixed cell for the elastic constants, 2 runs (2 atoms, 9×9×9 k-mesh, 1 step): 12 to 15 s each on 16 vCPUs (AMD EPYC).", "Together these used 7.3 vCPU-minutes."]}}